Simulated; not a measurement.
{"formula": "RbNa2MoF6", "space_group": "Pnnm", "property": "magnetic ground state among collinear orders", "method": {"name": "r²SCAN+U (U = 2.7 eV on Mo)", "program": "dft", "known_error": "On oxides and halides with a U in our tests, it told rightly whether a magnet has a net moment or is an antiferromagnet in 158 of 184, missed measured ordered moments by 0.3 μB on average, and gave an order to 10 of 11 that really have none. Its competing phases and elements may have used any of our builds. Put on one zero, their energies agreed within 0.13 meV per atom in nine of ten, but about one magnetic run in fifty ended in another state."}, "notes": ["The moments are spins alone, and a site's is that within a sphere whose radius is about 0.4 of its atom's shortest bond. That holds only a third to three quarters of a 4d or 5d ion's spin.", "A label such as F1 counts that element's sites, in the structure's order.", "The gap in r²SCAN+U may be too narrow, but a U on Mo or W can also open a gap in a crystal that is really a metal."], "caution": "Some of these results are doubtful; see the notes after them.", "values": {"magnetic_order": "ferromagnetic", "kind_of_order_is_decided_in_this_method": false, "net_moment_μB_per_formula_unit": 3.0, "magnetisation_T": 0.22, "site_moments_μB": {"Mo": 1.71, "F1": 0.03}}, "structure": {"cell": {"a": 5.927, "b": 6.304, "c": 8.422}, "sites": [["Rb", "2a", 0, 0, 0], ["Na", "4f", 0, 0.5, 0.211], ["Mo", "2b", 0, 0, 0.5], ["F", "4g", 0.1873, 0.3654, 0], ["F", "8h", 0.1406, 0.1999, 0.3294]], "relaxed_in": "r²SCAN+U (U = 2.7 eV on Mo)", "starting_structure": "a calculated one from the Alexandria database"}, "ground_state": {"method": "r²SCAN+U", "program": "dft", "energy_above_hull_meV_per_atom": 52}, "notes_on_the_results": {"notes": ["The lowest orders that were compared lie within 1 meV per magnetic atom of each other, so in this method the crystal would order only below about 10 K, if at all, unless other pairs of spins couple more strongly.", "The crystal's relaxation moved far from the starting structure.", "The crystal's relaxation began in space group P2_1/c with 20 atoms in the primitive cell, and ended within 0.03 Å of the higher symmetry of space group Pnnm.", "The magnetic order is undecided, since the lowest states are too close to rank with confidence. One of them has opposed spins and no net moment, and the values are for another.", "This is the lowest state found from seven collinear starts. With the two compared states relaxed and with the full k-points, the best other state, in which the share of Mo–Mo pairs that are opposed is all at 5.93 Å, half at 6.04 Å and all at 6.30 Å, lies within 0.1 meV per Mo of it."]}}